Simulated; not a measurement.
{"formula": "YbO(OH)", "space_group": "P2_1/m", "property": "electric field gradients and quadrupole couplings", "method": {"name": "r²SCAN", "program": "dft", "known_error": "In our tests on 74 crystals, none a known magnet or with a U, 83 quadrupole couplings lay typically 10% from the measured ones, but small ones can be far off, and in four salts with nearly degenerate d orbitals Fe's Mössbauer splittings were mostly 1.6 to 3 times too large."}, "notes": ["The gradients are for atoms at rest. Vzz is the tensor's principal value of largest size. A coupling is the size of eQVzz/h, for the isotope's tabulated quadrupole moment Q (Stone, IAEA, INDC(NDS)-0833, 2021). A site's number counts its element's sites in the structure's order.", "Spin–orbit coupling is left out, which can move the gradients at and beside Yb. In our tests it moved some heavy elements' by next to nothing, and Bi's in Bi₂Se₃ by over half.", "The gradients are those of the magnetic state, whose order, uneven filling of the orbitals or slight distortion can give a site a gradient or an asymmetry that the structure's symmetry forbids. Where it makes a site's atoms differ, the largest is given. An NQR line leaves out the hyperfine field of that order, which would split it.", "Our tests had no ²H. Where water or a CH₃, NH₃ or NH₄ group turns, a measured coupling is an average, and can be far smaller.", "The remaining notes are on the crystal's structure and ground state.", "r²SCAN binds trivalent Yb too weakly, by about 0.6 eV for each Yb atom beyond its usual error, and divalent YbCl₂ by 0.4, in our tests against measurement. It also puts Yb's filled 4f levels too high, which narrows the gap of a compound of divalent Yb or closes it.", "Beside the open 4f shell of trivalent Ce, Eu or Yb, the gap in r²SCAN usually opens at the 4f levels, and was 4 to 8 times too narrow in our tests on five oxides.", "With spin–orbit coupling a gap in r²SCAN is usually too narrow, so it needn't be nearer the real one than the gap without.", "r²SCAN can choose the wrong magnetic order, or give one to a crystal that really has none."], "caution": "The crystal's structure or ground state is in some doubt; see the notes after the results.", "values": {"sites": {"Yb": {"Vzz_1e21_V_per_m2": null}, "O1": {"Vzz_1e21_V_per_m2": 0.44, "asymmetry": 0.62, "Vzz_axis": "at 62° to its shortest bond (to Yb)", "isotope": "17O", "quadrupole_coupling_size_MHz": 0.273, "highest_NQR_line_MHz": 0.077}, "O2": {"Vzz_1e21_V_per_m2": 12.2, "asymmetry": 0.04, "Vzz_axis": "towards a neighbouring H", "isotope": "17O", "quadrupole_coupling_size_MHz": 7.53, "highest_NQR_line_MHz": 2.26}, "H": {"Vzz_1e21_V_per_m2": 4.47, "asymmetry": 0.0, "isotope": "2H", "quadrupole_coupling_size_MHz": 0.309, "highest_NQR_line_MHz": 0.232}}}, "structure": {"cell": {"a": 4.26, "b": 3.563, "c": 5.839, "beta": 109.07}, "sites": [["Yb", "2e", 0.1696, 0.25, 0.3116], ["O", "2e", 0.7335, 0.25, 0.4453], ["O", "2e", 0.7512, 0.25, 0.9365], ["H", "2e", 0.5186, 0.25, 0.9188]], "relaxed_in": "r²SCAN", "starting_structure": "a calculated one from the Materials Project"}, "ground_state": {"method": "r²SCAN", "program": "dft", "energy_above_hull_meV_per_atom": 0, "magnetic_order": "antiferromagnetic", "kind_of_order_is_decided_in_this_method": false}, "notes_on_the_results": {"notes": ["In 10²¹ V/m², Vzz comes out as −4.9 (asymmetry 0.02) at Yb. That isn't given as a value, since the f shell may be partly filled, and this calculation can't be relied on for which of its orbitals are filled.", "By Löwdin's projections, O1's p orbital along the axis of Vzz holds 1.66 electrons, and the two across it 1.67 each on average; O2's p orbital along the axis of Vzz holds 1.47 electrons, and the two across it 1.78 each on average. These counts move charge from anions to cations, so they compare only between sites with like neighbours, and to about 0.03 electron. In our tests such counts followed large changes of a gradient, but not always those of about 10%.", "The remaining notes are on the crystal's structure and ground state.", "Learned potentials relaxed some other structures of this formula and put them higher, and DFT didn't calculate them, so one may still be lower.", "The magnetic order is undecided, since the lowest states are too close to rank with confidence."]}, "run_times": {"this_property": ["r²SCAN single point with electric field gradients (16 atoms, 252 k-points, spin-polarised): 39 s on 16 vCPUs (AMD EPYC).", "r²SCAN single point (16 atoms, 252 k-points, spin-polarised): 42 s on 16 vCPUs (AMD EPYC).", "Together these used 22 vCPU-minutes."]}}